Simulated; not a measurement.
{"defect": "a vacancy of O", "place": "1.8 Å from the electrode's outer plane at interface 2", "stack": "amorphous SiO₂ between Ru(0001) electrodes with 1.1 more O per nm²", "series": ["A vacancy of O, in a stack of amorphous SiO₂ between Ru(0001) electrodes with 1.1 more O per nm², by its depth", "A vacancy of O at the interface, for amorphous SiO₂ between electrodes, by the electrode"], "model": "The clean cell has 185 atoms and an area of 95 Å², with sides of 9.8 and 9.8 Å. It repeats the electrode and the oxide with no vacuum, so it's a shorted capacitor with two interfaces, whose outer planes of metal are 21.1 Å apart. The electrode is 5 atomic planes of hcp Ru(0001). It has r²SCAN's lattice. The oxide has 1 O atom beyond its formula for each interface. The learned potential PET-MAD melted the oxide and cooled it over 19 ps to its bulk's density, with springs that kept the electrode whole, the silica fully bonded and the layers from mixing. r²SCAN took the lowest of 2 such stacks, tried 14 local disturbances on it (none of the last round lowered it by over 0.06 eV), and relaxed its atoms and period. A later switch of two bonds lowered it by 0.7 eV, and is included. It is one model, and a real interface has many structures. A barrier comes from a straight line through the oxide's inner potentials, extended towards the metal, though in a glass they can bend. ", "method": "Plane-wave PAW DFT, with waves that fade out about a cutoff of 510 eV and end at 561, a shifted 2×2×1 k-mesh and 0.2 eV of Gaussian smearing, extrapolated to none. The meta-GGA r²SCAN relaxed all the atoms. The screened hybrid HSE06, the meta-GGA LAK and the GGA PBEsol are single points on its structures. Each functional's last run had a search for lower electronic states, and a free spin unless a note says otherwise. A hybrid gives the oxide the widest gap of these, and is the least suited to the metal. The learned potential PET-MAD relaxed 12 starts at this site. r²SCAN relaxed 3 of the resulting forms. Before r²SCAN's lowest form was chosen, another learned potential relaxed 64 distortions of the best so far, which gave no new form to try. The lattice is the clean stack's. Every formation energy includes r²SCAN's step to a 4×4×1 mesh, which is +0.00 eV. The oxide's band edges are its bulk's in the same functional, lined up by the potential at its inner atoms. A glass's lie in the tails of its bands. The cell is neutral, so any charge on the defect comes from the electrodes, whose Fermi level sets it. Every value is for this cell's 10.5 × 10¹³ defects per cm², with no correction to a lone defect. Inside the oxide that density favours smaller charges, lowers a positive defect's levels and raises a negative one's. No value has vibrations or temperature.", "known_errors": "Against 10 measured barriers for electrons, in stacks with stoichiometric interfaces, HSE06 was 1.34 eV off on average (42% of their size), mostly too low. That failed our check, as it did no better between like cases than predicting no change. Against 8 measured barriers for electrons, in stacks with oxidised interfaces, HSE06 was 0.80 eV off on average (25% of their size), mostly too low. That failed our check, as it did no better between like cases than predicting no change. A defect's shift of the barrier had the measured sign in 9 of 9 cases in HSE06, as a median over sites, though 7 of those medians were under 0.1 eV. No formation energy or size of a shift was checked. Where this model's barriers differ from a real gate's, a defect inside the oxide can take another charge there, and its energy differs by about its charge times that. In r²SCAN, doubling the cell's area (at one k-point) lowered the formation energies of charged defects inside the oxide by 0.07 to 0.21 eV in HfO₂ (four cases, averaging 3.5% of their mean size) and by 0.4 to 0.5 eV in SiO₂ (three, 23%). It moved two in amorphous Al₂O₃ by −0.1 and +0.7 eV, the second of which had rebuilt the small cell's glass, and two at an interface by up to 0.06 eV. A harder search, from other random starts, agreed within 0.02 eV in 22 of 23 sampled cases, and lowered one O vacancy in a glass by 1.4 eV (23%). Both used only PET-MAD. Further starts from another learned potential lowered 5 of 50 cases by over 0.1 eV, by a median of 0.4 eV (19%) and up to 4.8, and the method says whether this case had those. No search annealed, so a lower form can still be missed, above all in a glass.", "notes": ["With a free spin HSE06 makes a false magnet of this electrode (0.32 μB on its average atom), so its values here have no spin."], "conventions": "A formation energy exchanges atoms with O₂ molecules. Edges and peaks count from the Fermi level, and the near atoms' places from the defect, with z rising through the oxide from interface 1 to 2. The barrier runs from the Fermi level to the oxide's conduction edge. The bands' shift fades towards a far electrode because the two are shorted. The barrier's shift follows that of the bands back to the nearer interface, and a positive one raises the electrode's effective work function. A peak is one in the density of Kohn–Sham states on the oxide's atoms near the defect, between −5 and +2.8 eV, and isn't a charge transition level. An orbital of both spins that lay wholly on those atoms would count as two states. The energy of moving this site's O atom elsewhere is the vacancy's formation energy plus that of the O in its new place, in a separate cell with r²SCAN's structure, so the two don't interact. A negative scavenging energy means that the electrode's interior would take it. An O that is added at the interface often takes another's site and pushes that one along it or into the oxide, so its energy depends on this model's structure.", "the_site_in_the_clean_stack_in_r²SCAN": [{"atom": "O183", "bonds_angstrom": ["Si 1.63", "Ru 2.16", "Ru 2.27"], "bader_charge": -1.43}], "formation_energy_eV": {"HSE06": 4.18, "LAK": 4.35, "r²SCAN": 4.31, "PBEsol": 4.01}, "scavenging_energies_eV": {"between the electrode's inner atoms": {"HSE06": 5.34, "LAK": 5.22, "r²SCAN": 5.25, "PBEsol": 4.94}}, "moving_its_O_to_the_nearer_interface_eV": {"HSE06": 1.31, "LAK": 1.48, "r²SCAN": 1.29, "PBEsol": 0.92}, "electron_barrier_of_the_clean_interface_eV": {"HSE06": 3.33, "LAK": 2.71, "r²SCAN": 2.99, "PBEsol": 2.64}, "shift_of_that_barrier_eV": {"HSE06": 0.34, "LAK": 0.32, "r²SCAN": 0.32, "PBEsol": 0.31}, "agreement_of_the_functionals": {"formation_energy": "the same sign in all, with a spread of 0.34 eV, or 8% of its mean size", "shift_of_the_barrier": "the same sign in all, with a spread of 0.03 eV, or 9% of its mean size"}, "relaxed_structure": {"r²SCAN": {"bonds_angstrom": {"Si106": {"O121": 1.65, "O97": 1.66, "O133": 1.71, "Ru11": 2.57}, "Ru11": {"Si106": 2.57, "Ru8": 2.63, "Ru12": 2.64, "Ru15": 2.69, "Ru7": 2.73, "Ru24": 2.74, "Ru14": 2.74, "Ru10": 2.75, "Ru28": 2.78, "Ru27": 2.82}, "Ru8": {"Ru25": 2.56, "Ru24": 2.57, "Ru21": 2.58, "Ru11": 2.63, "Ru12": 2.65, "Ru5": 2.66, "Ru9": 2.7, "Ru7": 2.75, "Ru4": 2.76}}, "distances_across_the_vacancy_angstrom": {"Ru11–Ru8": {"now": 2.63, "clean": 2.63}, "Si106–Ru11": {"now": 2.57, "clean": 3.39}, "Si106–Ru8": {"now": 3.63, "clean": 3.7}}, "new_bonds_between_host_atoms_angstrom": {"Ru11–Si106": 2.57}, "largest_move_of_a_host_atom_angstrom": {"within 5 Å": 0.6, "beyond": 0.34}, "near_atoms_angstrom": {"Si106": [-0.1, 0.87, -1.1], "Ru11": [-0.52, 0.91, 1.44], "O133": [0.35, -0.49, -2.04], "Ru8": [1.29, -0.99, 1.7], "Ru12": [-1.3, -1.6, 1.7], "O97": [1.05, 2.02, -1.43], "O121": [-1.42, 1.47, -1.88], "Ru7": [2.11, 1.63, 1.7], "Ru15": [-3.13, 0.34, 1.7], "Si80": [-0.03, -1.41, -3.34], "O140": [3.31, 1.74, -0.05], "Si162": [2.63, 2.36, -1.41], "Ru24": [0.93, 0.53, 3.74], "Ru10": [0.2, 3.55, 1.71], "O107": [-1.51, -2.0, -3.05], "Ru9": [0.57, -3.59, 1.73], "Ru28": [-1.68, -0.11, 3.75], "Ru14": [-2.41, 2.88, 1.7], "Ru25": [0.19, -2.05, 3.75], "Ru4": [3.97, -0.31, 1.71], "Ru27": [-0.94, 2.48, 3.75], "Ru5": [3.14, -2.89, 1.69], "Ru21": [2.82, -1.39, 3.74]}}}, "electrons": {"HSE06": {"oxide_edges_nearest_the_defect_in_the_clean_stack_eV": {"valence": -4.14, "conduction": 3.33}, "those_edges_as_the_layer_of_defects_shifts_them_eV": {"valence": -3.91, "conduction": 3.56}, "peaks_that_it_adds_in_that_gap": "none found", "bader_electrons_gained_by_the_electrode": 0.54, "bader_charges": {"Si106": 2.42, "Ru11": -0.2, "Ru8": 0.0}, "their_changes_from_the_clean_stack": {"Si106": -0.91, "Ru11": -0.36, "Ru8": -0.15}, "shift_of_the_oxide's_bands_eV_by_distance_from_that_interface": {"5 Å": 0.23, "8 Å": 0.25, "11 Å": 0.21, "13 Å": 0.18, "16 Å": 0.13}}, "LAK": {"oxide_edges_nearest_the_defect_in_the_clean_stack_eV": {"valence": -3.51, "conduction": 2.71}, "those_edges_as_the_layer_of_defects_shifts_them_eV": {"valence": -3.29, "conduction": 2.93}, "peaks_that_it_adds_in_that_gap": "none found", "bader_electrons_gained_by_the_electrode": 0.51, "bader_charges": {"Si106": 2.4, "Ru11": -0.14, "Ru8": 0.0}, "their_changes_from_the_clean_stack": {"Si106": -0.98, "Ru11": -0.3, "Ru8": -0.15}, "spin_on_the_near_atoms_muB": 0.0, "shift_of_the_oxide's_bands_eV_by_distance_from_that_interface": {"5 Å": 0.22, "8 Å": 0.24, "11 Å": 0.21, "13 Å": 0.17, "16 Å": 0.13}}, "r²SCAN": {"oxide_edges_nearest_the_defect_in_the_clean_stack_eV": {"valence": -3.38, "conduction": 2.99}, "those_edges_as_the_layer_of_defects_shifts_them_eV": {"valence": -3.16, "conduction": 3.2}, "peaks_that_it_adds_in_that_gap": "none found", "bader_electrons_gained_by_the_electrode": 0.54, "bader_charges": {"Si106": 2.42, "Ru11": -0.18, "Ru8": 0.0}, "their_changes_from_the_clean_stack": {"Si106": -0.93, "Ru11": -0.35, "Ru8": -0.15}, "spin_on_the_near_atoms_muB": 0.0, "shift_of_the_oxide's_bands_eV_by_distance_from_that_interface": {"5 Å": 0.21, "8 Å": 0.23, "11 Å": 0.2, "13 Å": 0.17, "16 Å": 0.12}}, "PBEsol": {"oxide_edges_nearest_the_defect_in_the_clean_stack_eV": {"valence": -2.99, "conduction": 2.64}, "those_edges_as_the_layer_of_defects_shifts_them_eV": {"valence": -2.78, "conduction": 2.85}, "peaks_that_it_adds_in_that_gap": "none found", "bader_electrons_gained_by_the_electrode": 0.52, "bader_charges": {"Si106": 2.38, "Ru11": -0.19, "Ru8": 0.0}, "their_changes_from_the_clean_stack": {"Si106": -0.88, "Ru11": -0.35, "Ru8": -0.15}, "spin_on_the_near_atoms_muB": 0.0, "shift_of_the_oxide's_bands_eV_by_distance_from_that_interface": {"5 Å": 0.21, "8 Å": 0.23, "11 Å": 0.2, "13 Å": 0.17, "16 Å": 0.12}}}, "run_times": ["search of the defect's forms with the learned potential PET-MAD, 3 runs (184 to 186 atoms): 182 to 245 s each on 16 vCPUs (AMD EPYC).", "relaxation with r²SCAN, 21 runs (184 to 186 atoms): 111 to 328 s each on 16 vCPUs (AMD EPYC, Intel Xeon).", "single point with r²SCAN, 8 runs (184 to 186 atoms): 190 to 1,027 s each on 16 vCPUs (AMD EPYC, Intel Xeon).", "relaxations with a learned potential, and not DFT, 3 runs (184 to 186 atoms): 6 to 8 s each on one shared H100.", "single point with HSE06, 3 runs (184 to 186 atoms): 47 to 1,002 s each on one H200.", "single point with HSE06, 2 runs (185 to 186 atoms): 47 to 51 s each on one H100.", "single point with LAK, 4 runs (184 to 186 atoms): 747 to 2,244 s each on 16 vCPUs (AMD EPYC, Intel Xeon).", "single point with PBEsol, 4 runs (184 to 186 atoms): 258 to 635 s each on 16 vCPUs (AMD EPYC).", "survey of an interstitial's places with the learned potential PET-MAD, 2 runs (186 atoms): 44 to 58 s each on 16 vCPUs (Intel Xeon)."]}